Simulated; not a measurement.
{"formula": "CaY2Cu3", "space_group": "P4/mmm", "property": "relaxed structure and formation energy", "method": {"name": "r²SCAN", "program": "dft", "known_error": "On alloys and other crystals with few anions or none in our tests, it missed measured formation enthalpies by 0.05 eV per atom and volumes by 1.5% on average. Its competing phases and elements may have used any of our builds. Put on one zero, their energies agreed within 0.13 meV per atom in nine of ten, but about one magnetic run in fifty ended in another state."}, "notes": ["A learned potential took the relaxation's first steps, and DFT finished it. No distortion of lower symmetry was looked for, except any that an order of spins or orbitals brings, so the crystal may be unstable against one.", "The hull is built from a list of measured and predicted phases of these elements, in the same method. Most of those were relaxed by a learned potential and then loosely by DFT, which in a few left the potential's cell as it was.", "In our tests the cohesive energies of 22 transition metals missed by 0.4 eV per atom on average, and a compound carries its elements' errors in proportion.", "The states at the Fermi level are averaged over about 0.1 eV.", "A label such as Cu1 counts that element's sites, in the structure's order.", "The formation energy is relative to fcc Ca, hcp Y (ferromagnetic in r²SCAN, unlike the real metal; the moments lower that metal by about 40 meV per Y atom) and fcc Cu.", "Our list of phases has no other structure of this formula, so none was compared."], "structure": {"cell": {"a": 3.485, "c": 10.494}, "sites": [["Ca", "1a", 0, 0, 0], ["Y", "2g", 0, 0, 0.335], ["Cu", "1d", 0.5, 0.5, 0.5], ["Cu", "2h", 0.5, 0.5, 0.186]], "relaxed_in": "r²SCAN", "before_relaxation": {"source": "a calculated one from the Alexandria database", "space_group": "P4/mmm", "cell": {"a": 3.496, "c": 10.623}, "sites": [["Ca", "1a", 0, 0, 0], ["Y", "2g", 0, 0, 0.3345], ["Cu", "1d", 0.5, 0.5, 0.5], ["Cu", "2h", 0.5, 0.5, 0.1847]]}}, "values": {"formation_energy_eV_per_atom": -0.153, "energy_above_hull_meV_per_atom": 51, "cohesive_energy_eV_per_atom": 3.82, "band_gap_eV": 0.0, "states_at_fermi_level_per_eV_per_atom": 0.61, "unenhanced_sommerfeld_coefficient_mJ_per_K2_per_mol_of_atoms": 1.44, "density_g_per_cm3": 5.32, "volume_Å3_per_atom": 21.24, "magnetic_order": "none", "dimensions_of_bonding": 3, "is_polar": false, "nearest_neighbours_Å": {"Y–Cu": 2.92, "Ca–Cu": 3.14}, "neighbours": {"Ca": "8 Cu at 3.14 Å, 4 Ca at 3.48 Å and 2 Y at 3.52 Å", "Y": "8 Cu (4 at 2.92 and 4 at 3.01 Å), 5 Y (1 at 3.46 and 4 at 3.48 Å) and 1 Ca at 3.52 Å", "Cu1": "8 Y at 3.01 Å and 6 Cu (2 at 3.29 and 4 at 3.48 Å)", "Cu2": "4 Y at 2.92 Å, 4 Ca at 3.14 Å and 5 Cu (1 at 3.29 and 4 at 3.48 Å)"}, "lowest_mixture_of_other_formulas": [{"formula": "YCu", "space_group": "Pnma", "share_of_atoms": 0.5, "formation_energy_eV_per_atom": -0.242, "structure_is_from": "the Materials Project"}, {"formula": "Ca2Cu", "space_group": "Pnma", "share_of_atoms": 0.25, "formation_energy_eV_per_atom": -0.084, "structure_is_from": "the Materials Project"}, {"formula": "YCu2", "space_group": "Imma", "share_of_atoms": 0.25, "formation_energy_eV_per_atom": -0.244, "structure_is_from": "the Materials Project"}], "energy_above_that_mixture_meV_per_atom": 51}, "notes_on_the_results": {"notes": ["No lower state came from starting with parallel or opposed spins."]}, "run_times": {"relaxation_and_ground_state": ["The learned potential PET-MAD, first guess at the structure, which DFT may not use (6 atoms): 11 s on 4 vCPUs (Intel Xeon).", "r²SCAN single point, 11 runs: from 8 s (6 atoms, 256 k-points, light settings) to 25 s (12 atoms, 128 k-points, spin-polarised, light settings) on 4 vCPUs (AMD EPYC), summing to 3.0 min.", "r²SCAN relaxation (6 atoms, 288 k-points, 4 steps): 13 s on 4 vCPUs (AMD EPYC).", "r²SCAN single point with band energies (6 atoms, 384 k-points, bands at 164 k-points): 16 s on 4 vCPUs (AMD EPYC).", "Together these used 15 vCPU-minutes."]}}